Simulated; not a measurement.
{"formula": "Ge3Si", "space_group": "P-4m2", "property": "band gap", "method": {"name": "HSE06, without phonons or spin–orbit coupling, but for the values that name the coupling", "program": "dft"}, "notes": ["HSE06's band edges were sought on its k-mesh, at points where the ground state's bands lie at or near their edges, and where its own levels pointed to a narrower gap. So a place that symmetry doesn't fix is usually taken from those bands, and is only rough.", "In our tests on 16 gaps under 4 eV, HSE06 with the coupling was 0.2 eV narrower than measured on average, and it can be 1 eV narrower in an ionic crystal.", "Coordinates of k are in the reciprocal axes of the conventional cell."], "structure": {"cell": {"a": 3.967, "c": 5.604}, "sites": [["Ge", "1a", 0, 0, 0], ["Ge", "2g", 0, 0.5, 0.2557], ["Si", "1c", 0.5, 0.5, 0.5]], "relaxed_in": "r²SCAN", "starting_structure": "an ordered model of a disordered alloy, made by putting other elements into a structure from the Materials Project or the Crystallography Open Database and relaxing it with the learned potential PET-OMat"}, "values": {"band_gap_eV": 0.91, "gap_type": "indirect", "valence_top_at": "Γ", "conduction_bottom_at": "R", "least_direct_gap_eV": 1.18, "least_direct_gap_at": "near k = (0, 0, 0.05)", "band_gap_with_spin_orbit_eV": 0.83}, "ground_state": {"method": "r²SCAN", "program": "dft", "energy_above_hull_meV_per_atom": 8, "band_gap_eV": 0.56, "magnetic_order": "none"}, "notes_on_the_results": {"notes": ["The gap with spin–orbit coupling is HSE06's, less the 0.08 eV that the coupling takes from the gap in r²SCAN on this structure."], "on_the_method": {"known_error": "In our tests on 27 semiconductors to which it gave under 1 eV, HSE06 missed the measured gap by 0.2 eV on average."}}, "run_times": {"this_property": ["HSE06 single point with band energies (4 atoms, 245 k-points, bands at 5 k-points): 16 s on 16 vCPUs (AMD EPYC).", "r²SCAN+SOC single point with band energies (4 atoms, 245 k-points, with a search for the band edges over many further k-points): 10 s on 16 vCPUs (AMD EPYC).", "Together these used 6.9 vCPU-minutes.", "Of these, the runs added for a study of the band edges with spin–orbit coupling (methods run: r²SCAN+SOC) used 2.7 vCPU-minutes.", "A calculation may also rest on runs that weren't added for it."]}}